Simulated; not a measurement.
{"material": "amorphous SiTiO₄ on monolayer WS₂", "family": "amorphous insulators on monolayer channels", "design": {"channel": "WS2", "host": "Si", "guest": "Ti", "share": 0.5, "nitrogen": 0}, "what": "one periodic stack of amorphous SiTiO₄ and monolayer WS₂, with two interfaces", "formula": "Ti20W12H8O84S24Si20", "method": "A stack is periodic, with one perfect trigonal prismatic sheet of 12 formula units between the two faces of a film of the insulator. The film was melted and quenched alone by the learned potential PET-MAD, with every mass set to 25 u, and four hydrogens on each face, which extra anions balance (two H₂O in an oxide). Restraints kept it within 21 Å, the anions apart, and each hydrogen on an anion near its face. That potential, with D3's dispersion, laid the sheet on the film and set the stack's height. Then r²SCAN+rVV10 relaxed its atoms for up to about eight steps at Γ, and r²SCAN at one other k-point lined up the sheet and the film's middle by the potentials at their atoms. The insulator's edges are medians over 6 cells of the glass alone, which PET-MAD quenched and r²SCAN relaxed. They are from PBE0 with 1/ε∞ of exact exchange, in one snapshot of PET-MAD's zero-point and 300 K vibrations. The sheet is cut from the 2H crystal, as r²SCAN+rVV10 relaxes that. Its edges are the free sheet's in HSE06, each moved as spin–orbit coupling moves r²SCAN's. The code is our DFT code, but for the crystal, the spin–orbit shifts and the glass's ε∞, which are VASP's.", "check_against_measurements": {"summary": "This method failed its check, against 20 barriers for holes by photoemission on MoS₂ and WS₂ of one or more layers. A change of insulator was 1.31 eV off (root mean square), where 0.5 was allowed and predicting no change gives 1.28. The values were 1.0 eV off, and the worst, one each of TiO₂ and ZnO, 2.5 eV. Three changes of channel on silica were 0.95 eV off, against 0.57. Six conduction edges by internal photoemission were from 0.4 eV too low to 1.4 eV too high. These figures are from before hydrogen was tethered to the anions in the melt. The channel's gap, which the barrier for electrons subtracts, is unchecked, as are the density, the permittivity and the bonds.", "properties": {}}, "caveats": ["The barriers rest on the dipoles of the film's faces, which the potential and the assumed amount of hydrogen set, and the standard errors leave that out. The potential feels no long-range field, and nothing keeps a film unpolarised. So a stack's barriers are for the film's middle, between faces whose own can differ by 2 eV. An insulator that is grown on a sheet may meet it quite differently, and its screening of the sheet's gap isn't included.", "A stack has a gap if r²SCAN gives it over 0.3 eV at its one k-point. The others are averaged in, and the mean is unsound if they are the majority.", "By our own rule, a cell is partly crystallised if its cations' strongest Bragg peak is over half a perfect crystal's. Glassy ones have 0.15 to 0.4 of it, and some lie between.", "The hybrid's gaps of these glasses can miss those of real films by about 2 eV either way. Silica's is 9.9 eV against a measured 8.9 (Afanas'ev and Stesmans, 2000).", "The quick quench leaves defects in some films, such as molecules of water, or silicon with under four anions."], "against_photoemission": "This very pair wasn't compared. In the check's SiO₂ on monolayer WS₂, the barrier for holes is 0.97 eV above one group's measured value. In the check's SiO₂ on multilayer WS₂, the insulator's conduction edge over the channel's valence edge is 0.59 eV above one group's measured value, and the barrier for holes is 0.85 eV above one group's measured value. This design may miss by another amount.", "this_stack": {"electron_barrier_ev": 0.684, "hole_barrier_ev": 3.802, "r2scan_gap_at_one_k_point_ev": 1.711}, "mean_of_all_stacks": {"electron_barrier_ev": 0.692, "hole_barrier_ev": 3.798, "percent_with_a_gap": 100.0}, "partly_crystallised": false, "strongest_bragg_peak_of_the_cations": 0.241, "closest_pair_across_without_hydrogen": {"atoms": "S–O", "angstrom": 2.99}, "hydrogens_on_no_anion": 0, "oxygens_with_two_or_more_hydrogens": 0, "silicons_with_under_four_anions": 0, "quench_ps": 13.8, "structure_from_learned_potential": {"lattice_angstrom": [[10.97, 0.0, 0.0], [-5.485, 9.5, 0.0], [0.0, 0.0, 26.841]], "sites_fractional": [["W", 0.1677, 0.6677, 0.0618], ["S", 0.8334, 0.3327, 0.0036], ["S", 0.8337, 0.3345, 0.1198], ["W", 0.3335, 0.0006, 0.0619], ["S", 0.0002, 0.6664, 0.004], ["S", 0.9999, 0.6671, 0.1194], ["W", 0.167, 0.1671, 0.0622], ["S", 0.8335, 0.8344, 0.0033], ["S", 0.8331, 0.835, 0.119], ["W", 0.3335, 0.5009, 0.0619], ["S", 0.0007, 0.1668, 0.0044], ["S", 0.9997, 0.1673, 0.1201], ["W", 0.4992, 0.8335, 0.0621], ["S", 0.167, 0.5006, 0.004], ["S", 0.1666, 0.5006, 0.1201], ["W", 0.5, 0.3336, 0.0617], ["S", 0.1664, 0.0008, 0.0036], ["S", 0.1658, 0.9999, 0.12], ["W", 0.667, 0.6672, 0.0615], ["S", 0.3327, 0.3339, 0.0038], ["S", 0.3338, 0.3346, 0.1201], ["W", 0.8332, 0.0007, 0.0616], ["S", 0.5001, 0.6674, 0.0036], ["S", 0.5008, 0.6672, 0.12], ["W", 0.6664, 0.1669, 0.0621], ["S", 0.3336, 0.8343, 0.0035], ["S", 0.3332, 0.8344, 0.1203], ["W", 0.833, 0.4998, 0.0617], ["S", 0.5005, 0.1671, 0.0036], ["S", 0.5005, 0.1678, 0.1201], ["W", 0.9999, 0.8339, 0.0616], ["S", 0.6671, 0.5004, 0.0034], ["S", 0.667, 0.5008, 0.1196], ["W", 0.0002, 0.3338, 0.0619], ["S", 0.6656, 0.0001, 0.0041], ["S", 0.6671, 0.0001, 0.12], ["Ti", 0.8239, 0.7894, 0.359], ["O", 0.7919, 0.8811, 0.5618], ["O", 0.6752, 0.8464, 0.3624], ["O", 0.3829, 0.5515, 0.2967], ["O", 0.3839, 0.0079, 0.2955], ["O", 0.6254, 0.0264, 0.7895], ["O", 0.1218, 0.3913, 0.4765], ["O", 0.7505, 0.8982, 0.8356], ["O", 0.4705, 0.5328, 0.4453], ["O", 0.2785, 0.9508, 0.647], ["O", 0.0373, 0.47, 0.8018], ["O", 0.9003, 0.7815, 0.6298], ["O", 0.2991, 0.2531, 0.4505], ["O", 0.0808, 0.0447, 0.5325], ["O", 0.2468, 0.3806, 0.3735], ["Ti", 0.2064, 0.9843, 0.7734], ["O", 0.6945, 0.1608, 0.2175], ["O", 0.4572, 0.1262, 0.4447], ["Si", 0.3873, 0.6978, 0.734], ["O", 0.5838, 0.8646, 0.2606], ["Ti", 0.6963, 0.0277, 0.8595], ["O", 0.0908, 0.812, 0.5503], ["Ti", 0.8995, 0.2554, 0.4782], ["O", 0.913, 0.1781, 0.5363], ["Si", 0.2298, 0.4388, 0.3193], ["Si", 0.3867, 0.0343, 0.6017], ["Si", 0.5271, 0.3578, 0.6299], ["O", 0.4653, 0.3942, 0.679], ["O", 0.9251, 0.5099, 0.5832], ["Ti", 0.2318, 0.6849, 0.3701], ["Ti", 0.0333, 0.0989, 0.2897], ["Ti", 0.9912, 0.6987, 0.6003], ["O", 0.0745, 0.3328, 0.9074], ["O", 0.7205, 0.4302, 0.2701], ["O", 0.9278, 0.0081, 0.343], ["Si", 0.4737, 0.5668, 0.592], ["O", 0.9932, 0.8438, 0.8125], ["O", 0.3054, 0.1303, 0.3671], ["Si", 0.6725, 0.9649, 0.7417], ["Si", 0.2205, 0.8104, 0.6812], ["O", 0.6966, 0.4359, 0.6401], ["Ti", 0.7339, 0.0446, 0.2533], ["O", 0.6133, 0.0406, 0.398], ["O", 0.3063, 0.6971, 0.7848], ["O", 0.1666, 0.8359, 0.7343], ["O", 0.7082, 0.6298, 0.3929], ["Ti", 0.9176, 0.9647, 0.8039], ["O", 0.4624, 0.6621, 0.5484], ["O", 0.789, 0.3338, 0.7364], ["Si", 0.9656, 0.702, 0.8428], ["O", 0.6698, 0.6811, 0.2967], ["O", 0.8306, 0.0897, 0.9103], ["O", 0.6243, 0.67, 0.619], ["O", 0.1828, 0.9362, 0.4644], ["O", 0.9547, 0.2445, 0.7126], ["O", 0.9007, 0.043, 0.2404], ["Si", 0.1683, 0.965, 0.5229], ["O", 0.6722, 0.4758, 0.4718], ["Si", 0.567, 0.0699, 0.4517], ["O", 0.4009, 0.7728, 0.3454], ["Si", 0.2575, 0.0083, 0.3263], ["Si", 0.958, 0.2061, 0.8756], ["Ti", 0.5304, 0.7362, 0.3102], ["O", 0.2473, 0.5718, 0.869], ["Ti", 0.031, 0.1363, 0.6989], ["O", 0.7746, 0.1279, 0.313], ["O", 0.3185, 0.0523, 0.5504], ["O", 0.8923, 0.1591, 0.4227], ["O", 0.8302, 0.9816, 0.7443], ["O", 0.1963, 0.8661, 0.3642], ["Ti", 0.7899, 0.4813, 0.5173], ["O", 0.6819, 0.0688, 0.697], ["O", 0.4836, 0.4231, 0.5819], ["Si", 0.3956, 0.213, 0.4157], ["O", 0.6333, 0.2717, 0.8215], ["O", 0.2015, 0.2837, 0.688], ["O", 0.2667, 0.6024, 0.4248], ["Ti", 0.9465, 0.0546, 0.5683], ["Si", 0.773, 0.7428, 0.5904], ["O", 0.8008, 0.6399, 0.5527], ["Si", 0.5937, 0.5042, 0.4257], ["O", 0.1495, 0.5302, 0.3307], ["O", 0.3448, 0.5172, 0.6312], ["Si", 0.7828, 0.3799, 0.6072], ["O", 0.0897, 0.6865, 0.652], ["O", 0.9621, 0.8424, 0.4081], ["O", 0.3904, 0.0901, 0.7588], ["O", 0.7098, 0.1882, 0.4783], ["O", 0.9803, 0.0783, 0.6355], ["Ti", 0.7827, 0.6209, 0.2714], ["O", 0.5257, 0.3587, 0.3936], ["O", 0.0914, 0.683, 0.4257], ["Ti", 0.8337, 0.3808, 0.8012], ["Si", 0.8084, 0.2333, 0.6965], ["O", 0.4801, 0.1929, 0.6233], ["O", 0.1344, 0.2939, 0.2885], ["O", 0.9173, 0.7233, 0.8976], ["Si", 0.3408, 0.4332, 0.6821], ["O", 0.2377, 0.6891, 0.5217], ["O", 0.3347, 0.7603, 0.6899], ["O", 0.556, 0.8014, 0.7367], ["O", 0.9148, 0.7266, 0.3165], ["O", 0.8161, 0.2777, 0.6388], ["O", 0.3588, 0.5395, 0.7269], ["O", 0.4965, 0.9221, 0.4837], ["O", 0.4523, 0.9336, 0.586], ["O", 0.5339, 0.0141, 0.875], ["O", 0.297, 0.0133, 0.8401], ["O", 0.9295, 0.4557, 0.484], ["O", 0.1201, 0.713, 0.8444], ["Si", 0.1734, 0.609, 0.822], ["O", 0.693, 0.3256, 0.5554], ["Ti", 0.5003, 0.0969, 0.8144], ["O", 0.8526, 0.553, 0.8179], ["Ti", 0.4229, 0.8061, 0.5363], ["O", 0.8481, 0.6968, 0.2105], ["Ti", 0.2808, 0.41, 0.4382], ["Si", 0.1006, 0.8353, 0.4176], ["O", 0.0172, 0.1254, 0.8403], ["O", 0.1497, 0.0211, 0.2885], ["O", 0.0926, 0.0548, 0.7514], ["O", 0.8472, 0.2295, 0.8392], ["Ti", 0.769, 0.0446, 0.3725], ["Ti", 0.1315, 0.5704, 0.4734], ["H", 0.8868, 0.7968, 0.2063], ["H", 0.397, 0.0384, 0.2614], ["H", 0.6849, 0.3728, 0.2995], ["H", 0.7131, 0.2524, 0.2292], ["H", 0.3472, 0.6106, 0.866], ["H", 0.9232, 0.6704, 0.9252], ["H", 0.2633, 0.9474, 0.8674], ["H", 0.1492, 0.4211, 0.8928]]}, "structure_after_r2scan": {"lattice_angstrom": [[10.97, 0.0, 0.0], [-5.485, 9.5, 0.0], [0.0, 0.0, 26.841]], "sites_fractional": [["W", 0.173, 0.6684, 0.0643], ["S", 0.8386, 0.3342, 0.0056], ["S", 0.8395, 0.3356, 0.1226], ["W", 0.3389, 0.0016, 0.0643], ["S", 0.0058, 0.6677, 0.006], ["S", 0.006, 0.6682, 0.1222], ["W", 0.1722, 0.1683, 0.0643], ["S", 0.8386, 0.8356, 0.0055], ["S", 0.8389, 0.8365, 0.1219], ["W", 0.3389, 0.5015, 0.0644], ["S", 0.0059, 0.1681, 0.0061], ["S", 0.0058, 0.169, 0.1227], ["W", 0.5052, 0.8346, 0.0647], ["S", 0.173, 0.5022, 0.0059], ["S", 0.1723, 0.5016, 0.1229], ["W", 0.5053, 0.3348, 0.064], ["S", 0.1725, 0.0019, 0.0057], ["S", 0.1718, 0.0013, 0.1227], ["W", 0.6721, 0.6682, 0.0641], ["S", 0.3384, 0.3349, 0.0057], ["S", 0.339, 0.3347, 0.1228], ["W", 0.8389, 0.0024, 0.0641], ["S", 0.5053, 0.6685, 0.0059], ["S", 0.5058, 0.6678, 0.123], ["W", 0.672, 0.1683, 0.0646], ["S", 0.3395, 0.8352, 0.0058], ["S", 0.3386, 0.8351, 0.1231], ["W", 0.8385, 0.5011, 0.0642], ["S", 0.5056, 0.168, 0.0058], ["S", 0.5053, 0.1686, 0.1228], ["W", 0.0055, 0.8352, 0.064], ["S", 0.6721, 0.5016, 0.0055], ["S", 0.6716, 0.5009, 0.1225], ["W", 0.0059, 0.3353, 0.0641], ["S", 0.6705, 0.0008, 0.0064], ["S", 0.6725, 0.0014, 0.123], ["Ti", 0.8209, 0.7886, 0.3593], ["O", 0.7923, 0.8815, 0.5595], ["O", 0.6719, 0.8468, 0.3643], ["O", 0.3848, 0.5538, 0.2994], ["O", 0.3723, 0.9993, 0.2943], ["O", 0.6282, 0.0285, 0.7876], ["O", 0.1194, 0.3911, 0.4779], ["O", 0.7497, 0.896, 0.8341], ["O", 0.4628, 0.5299, 0.4459], ["O", 0.2776, 0.9484, 0.6448], ["O", 0.0381, 0.4687, 0.8001], ["O", 0.9003, 0.7821, 0.6275], ["O", 0.2945, 0.2484, 0.4501], ["O", 0.083, 0.0495, 0.5332], ["O", 0.2395, 0.378, 0.3742], ["Ti", 0.2063, 0.9815, 0.7715], ["O", 0.6896, 0.1667, 0.2212], ["O", 0.4559, 0.1262, 0.4429], ["Si", 0.3889, 0.6982, 0.7316], ["O", 0.5819, 0.8712, 0.2637], ["Ti", 0.694, 0.025, 0.8579], ["O", 0.0893, 0.8138, 0.5482], ["Ti", 0.8965, 0.2541, 0.4786], ["O", 0.9101, 0.1799, 0.5376], ["Si", 0.2292, 0.4407, 0.32], ["Si", 0.3879, 0.0335, 0.6001], ["Si", 0.5291, 0.357, 0.6282], ["O", 0.4665, 0.3939, 0.6769], ["O", 0.9256, 0.5099, 0.5804], ["Ti", 0.2286, 0.6868, 0.3702], ["Ti", 0.0283, 0.101, 0.2899], ["Ti", 0.9909, 0.6989, 0.5983], ["O", 0.0692, 0.3329, 0.9063], ["O", 0.7066, 0.4247, 0.2765], ["O", 0.9246, 0.0048, 0.3436], ["Si", 0.4746, 0.5654, 0.5896], ["O", 0.9924, 0.8415, 0.8101], ["O", 0.3022, 0.1293, 0.3655], ["Si", 0.6748, 0.9671, 0.7399], ["Si", 0.2191, 0.8079, 0.6792], ["O", 0.6987, 0.4358, 0.6384], ["Ti", 0.7325, 0.0506, 0.2547], ["O", 0.6144, 0.0434, 0.3965], ["O", 0.3076, 0.6965, 0.7823], ["O", 0.1629, 0.8317, 0.732], ["O", 0.6993, 0.6296, 0.3929], ["Ti", 0.9159, 0.9622, 0.8032], ["O", 0.4625, 0.6599, 0.5458], ["O", 0.7904, 0.3363, 0.7345], ["Si", 0.9683, 0.7022, 0.8414], ["O", 0.6737, 0.6901, 0.2962], ["O", 0.8265, 0.0886, 0.9085], ["O", 0.6242, 0.6699, 0.617], ["O", 0.1825, 0.9421, 0.4632], ["O", 0.9577, 0.2467, 0.7125], ["O", 0.8969, 0.0457, 0.241], ["Si", 0.1686, 0.9684, 0.522], ["O", 0.6656, 0.4725, 0.4711], ["Si", 0.5649, 0.069, 0.4501], ["O", 0.3991, 0.7755, 0.3478], ["Si", 0.2493, 0.0051, 0.3253], ["Si", 0.9559, 0.2051, 0.8744], ["Ti", 0.5316, 0.7415, 0.3122], ["O", 0.2458, 0.5684, 0.8666], ["Ti", 0.0316, 0.1361, 0.6987], ["O", 0.7848, 0.1365, 0.3141], ["O", 0.3196, 0.0531, 0.5492], ["O", 0.8926, 0.1579, 0.4237], ["O", 0.8322, 0.9828, 0.7431], ["O", 0.1882, 0.8649, 0.364], ["Ti", 0.7862, 0.4782, 0.5153], ["O", 0.6859, 0.0715, 0.6951], ["O", 0.4865, 0.4224, 0.5799], ["Si", 0.3914, 0.211, 0.4143], ["O", 0.6328, 0.2703, 0.8198], ["O", 0.2021, 0.2829, 0.6856], ["O", 0.2614, 0.6011, 0.425], ["Ti", 0.945, 0.0554, 0.5684], ["Si", 0.7727, 0.743, 0.5882], ["O", 0.7991, 0.6382, 0.5511], ["Si", 0.5865, 0.5029, 0.4254], ["O", 0.149, 0.5328, 0.3307], ["O", 0.3443, 0.514, 0.6282], ["Si", 0.7856, 0.3803, 0.6056], ["O", 0.0886, 0.6841, 0.6496], ["O", 0.9551, 0.8392, 0.4102], ["O", 0.3901, 0.0815, 0.7559], ["O", 0.7061, 0.1851, 0.4783], ["O", 0.9751, 0.075, 0.6357], ["Ti", 0.7787, 0.617, 0.2736], ["O", 0.5195, 0.3587, 0.3926], ["O", 0.0892, 0.6852, 0.4274], ["Ti", 0.8353, 0.3805, 0.8], ["Si", 0.8123, 0.2362, 0.6954], ["O", 0.482, 0.1917, 0.6221], ["O", 0.1333, 0.2966, 0.2885], ["O", 0.9272, 0.7295, 0.8964], ["Si", 0.3414, 0.4324, 0.6796], ["O", 0.2368, 0.6898, 0.5224], ["O", 0.3345, 0.7591, 0.6874], ["O", 0.5574, 0.8038, 0.7342], ["O", 0.9105, 0.719, 0.3196], ["O", 0.8227, 0.2817, 0.6376], ["O", 0.3612, 0.5403, 0.7239], ["O", 0.4913, 0.9193, 0.4811], ["O", 0.4543, 0.9338, 0.5842], ["O", 0.5288, 0.0083, 0.8718], ["O", 0.2974, 0.0207, 0.8383], ["O", 0.9256, 0.4528, 0.4819], ["O", 0.1237, 0.7153, 0.8404], ["Si", 0.1751, 0.6084, 0.8197], ["O", 0.6935, 0.3234, 0.5543], ["Ti", 0.5001, 0.0969, 0.8128], ["O", 0.8535, 0.5512, 0.8182], ["Ti", 0.4233, 0.8053, 0.5346], ["O", 0.8512, 0.6862, 0.2132], ["Ti", 0.2738, 0.404, 0.4389], ["Si", 0.0961, 0.8356, 0.4179], ["O", 0.0153, 0.1235, 0.8392], ["O", 0.1402, 0.0183, 0.2882], ["O", 0.095, 0.0544, 0.7498], ["O", 0.8463, 0.2282, 0.8371], ["Ti", 0.7713, 0.0462, 0.3726], ["Ti", 0.1306, 0.5706, 0.4737], ["H", 0.8861, 0.7833, 0.204], ["H", 0.3832, 0.0227, 0.2595], ["H", 0.6607, 0.3716, 0.3061], ["H", 0.7045, 0.2561, 0.2341], ["H", 0.3463, 0.6206, 0.8701], ["H", 0.9234, 0.6725, 0.9243], ["H", 0.2636, 0.9617, 0.8675], ["H", 0.1467, 0.4204, 0.8923]]}, "definitions": "The barrier for holes is the channel's valence edge less the insulator's, and that for electrons is the insulator's conduction edge less the channel's. By our own rule, the glass's valence edge passes over one filled level for every 20 anions, which in oxides usually puts it 0.2 to 0.7 eV under the highest, and with nitrogen can put it further. Its conduction edge passes over up to as many empty levels that are spread over fewer than ten atoms.", "run_times": ["r²SCAN and HSE06 on the channel in our DFT code, 2 runs (3 to 12 atoms): 22 to 28 s each on 16 vCPUs (AMD EPYC, Intel Xeon).", "melt, quench and vibrations of the glass with PET-MAD, 6 runs (108 atoms): 1,523 to 1,794 s each on 4 vCPUs (AMD EPYC).", "r²SCAN relaxation of the glass in our DFT code, 6 runs (108 atoms): 120 to 545 s each on 16 vCPUs (AMD EPYC, Intel Xeon).", "levels of the glass in our DFT code, once with HSE06 and twice with dielectric-dependent PBE0, 6 runs (108 atoms): 301 to 599 s each on 16 vCPUs (AMD EPYC, Intel Xeon).", "melt and quench of the film with PET-MAD, 16 runs (132 atoms): 2,053 to 3,005 s each on 4 vCPUs (AMD EPYC).", "relaxation of the sheet on the film with PET-MAD and D3, 16 runs (168 atoms): 246 to 609 s each on 4 vCPUs (AMD EPYC, Intel Xeon).", "r²SCAN+rVV10 relaxation of the stack in our DFT code, 16 runs (168 atoms): 70 to 184 s each on 16 vCPUs (AMD EPYC, Intel Xeon)."]}